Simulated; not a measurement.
{"step": "CHNH* → CNH* + H*", "face": "HfN(100)", "about": "Part of a network of reactions for the thermal atomic layer deposition of HfN on itself. The slab was cut from the crystal at rev-vdW-DF2's lattice (a = 4.529 Å), and is 6.9 Å thick, with its lowest 50% of atoms held and Hf and N outermost. In rev-vdW-DF2 it had the lowest surface energy of 6 endings with the film's own formula, of 6 low-index faces that aren't polar, each in its smallest cell. In rev-vdW-DF2's tests of this slab with Cl, CO and an adatom, a finer k-mesh than the energies' moved an energy of adsorption by up to 0.02 eV (1.1%), a wider cell (where the site was the same) by 0.01 eV (0.6%), and more held layers by 0.07 eV (3.0%), where the percentages are of those energies' mean size. Its low work function can bring the program's warning of density in the vacuum, but 7.5 Å more vacuum moved the energies of NH₃, NH₂ and Br by at most 0.001 eV (0.1% of their binding). Vibrations are taken on a rigid slab, so by the reduced mass the stretch of a bond to one of its N, other than H's, can be a quarter or more too low.", "method": "Plane-wave PAW DFT in our DFT code. rev-vdW-DF2 made the structures and vibrations, from starts that learned potentials proposed, and r²SCAN+rVV10, optB88-vdW and RPBE are single points on those structures. optB88-vdW is close kin to rev-vdW-DF2, so their agreement shows little, and RPBE has no dispersion, so it binds large fragments too weakly. A star marks what is adsorbed. Each fragment is alone in its cell on a clean face, where a film that grows is crowded and rough. Energies are electronic, with no zero-point energy unless they say so. The slab is Hf40N40, with its lowest 40 atoms held, in a cell of 1.03 nm² by 25 Å, with a dipole correction. Its k-mesh is 2×2 shifted for structures and 3×3 for energies, which are extrapolated from a Gaussian smearing of 0.2 eV. Each energy had a search for lower electronic states. rev-vdW-DF2's also tested for a magnet, and the other methods have spin only where it found one. Wavenumbers are with the slab held still, so by the reduced mass the stretch of a bond to one of its atoms is too low, by up to about half where that atom is much the lighter. Reactants and products are each at their lowest found, and apart, from runs that aren't among those timed here. Atoms count as bonded within 1.22 times the sum of their covalent radii plus 0.1 Å, and hollows of different stacking aren't told apart.", "search": "The learned potential PET-MAD began 18 scans and 40 guesses with the bonds half made, and refined the lowest, which it also tried at 24 other places. Another learned potential climbed from 32 copies of the lowest tops. DFT tried 2 of the lowest paths, and a lower one may exist. Moves between sites and conformers are taken to be faster than the step. One calculator jumped between all these structures, which is the likely cause of any warning on its trajectory's energy.", "known_errors": ["Against 15 barriers of small molecules on Ru, Rh, Ir and NiAl, derived from measurements (three are those of functionals that match molecular beams, one of them RPBE), the mean absolute error was 0.41 eV (46% of the mean size) in rev-vdW-DF2, 0.50 (55%) in r²SCAN+rVV10, 0.35 (39%) in optB88-vdW and 0.16 (18%) in RPBE. On average rev-vdW-DF2 put the 7 from the gas 0.56 eV (77%) too low, the 5 splittings on the surface 0.29 eV (31%) too low and the 3 recombinations 0.28 eV (22%) too high. In rev-vdW-DF2, 29 differences between them of over 0.2 eV (0.87 on average) were 58% off, and 86% had the right sign. So rev-vdW-DF2 missed our pass mark (0.2 eV and 25%, with differences under 50% off and 85% right in sign). RPBE met it. Trends between faces are barely tested. No measured case had a halogen, a precursor or a large ligand, or was on Mo or a silicide.", "A random 162 steps were searched again on PET-MAD alone, about three times as hard and from another seed. In rev-vdW-DF2 its top was over 0.1 eV lower (about 14% of a typical barrier) in 24, and that much higher in 11. Only 10 of the lower ones were converged saddles that lead to the products, and those were at most 0.5 eV lower.", "As a test of the program alone, VASP made r²SCAN+rVV10 single points on the same structures for 1099 steps of smaller fragments without spin. Its barriers differed from our DFT code's by a mean 0.004 eV (0.6% of their mean size), and by at most 0.03."], "outcome": "The top is a saddle that was converged on DFT's forces, with a negative curvature along its mode. DFT relaxations from its two sides gave the structures before and after it. Those could stop at 0.05 eV/Å, so either may be a shelf and no true minimum.", "top_above_the_reactants_eV": {"rev-vdW-DF2": 1.18, "r²SCAN+rVV10": 1.04, "optB88-vdW": 1.17, "RPBE": 1.25, "range": "0.21 eV, 18% of their mean size (0.14 eV without RPBE)"}, "reaction_energy_eV": {"rev-vdW-DF2": 0.54, "r²SCAN+rVV10": 0.33, "optB88-vdW": 0.47, "RPBE": 0.55, "range": "0.22 eV, 47% of their mean size (0.21 eV without RPBE)", "signs": "agree"}, "rates": {"about": "By transition-state theory, at kT/h over the highest in free energy of the top and the two sides, with no tunnelling, diffusion or count of equivalent paths. Where two fragments meet, a constant is per site, and is to be multiplied by both coverages. The adsorbate's atoms vibrate harmonically on a rigid slab, with imaginary modes and those under 50 cm⁻¹ raised to that, which understates the entropy of what is loosely bound.", "°C": [200, 300, 400], "forward": {"rev-vdW-DF2_zero_point_change_to_the_top_eV": -0.16, "rev-vdW-DF2_prefactor_over_the_top_at_300_°C_per_s": "6.5e+12", "log10_rate_constant_per_s": {"rev-vdW-DF2": [1.9, 3.8, 5.2], "r²SCAN+rVV10": [3.4, 5.1, 6.3], "optB88-vdW": [2.0, 3.9, 5.3], "RPBE": [1.1, 3.2, 4.7], "range": [2.3, 1.9, 1.6], "range_without_RPBE": [1.5, 1.3, 1.1]}}, "backward": {"rev-vdW-DF2_zero_point_change_to_the_top_eV": -0.01, "rev-vdW-DF2_prefactor_over_the_top_at_300_°C_per_s": "4.4e+12", "log10_rate_constant_per_s": {"rev-vdW-DF2": [5.9, 7.0, 7.9], "r²SCAN+rVV10": [5.2, 6.5, 7.4], "optB88-vdW": [5.2, 6.5, 7.4], "RPBE": [5.3, 6.6, 7.5], "range": [0.7, 0.5, 0.5], "range_without_RPBE": [0.7, 0.5, 0.5]}}}, "in_rev-vdW-DF2": {"apart": {"CHNH*": "C to 1 Hf; N to 1 Hf", "CNH*": "C to 2 Hf; N to 1 Hf", "H*": "H to 1 Hf"}, "along_the_path": {"before": {"eV_against_the_top_on_the_structures_mesh": -1.19, "parting_C1–H2_Å": 1.11, "bonded": "C to 1 Hf; N to 1 Hf"}, "top": {"eV_against_the_top_on_the_structures_mesh": 0.0, "parting_C1–H2_Å": 1.67, "bonded": "C to 2 Hf; H to 1 Hf; N to 1 Hf"}, "after": {"eV_against_the_top_on_the_structures_mesh": -0.26, "parting_C1–H2_Å": 2.59, "bonded": "C to 2 Hf; H to 2 Hf; N to 1 Hf"}}, "at_the_top": {"bonds_to_the_slab_Å": {"C1–Hf(s)": [2.11, 2.44], "H2–Hf(s)": [1.98], "N3–Hf(s)": [2.17]}, "own_bonds_Å": {"C1–N3": 1.31, "N3–H4": 1.03}, "bader_charge_e": -1.32, "bader_charges_e": {"C1": -0.01, "H2": -0.33, "N3": -1.33, "H4": 0.36}, "work_function_eV": {"clean": 2.87, "with_it": 3.07}, "d_band_centre_of_the_bonded_atoms_when_clean_eV": 1.44, "largest_move_of_a_slab_atom_Å": 0.36, "wavenumbers_cm-1": "648i 139 301 413 472 500 578 793 1103 1267 1387 3303", "structure_Å": "C1 0.00 0.00 1.88; H2 -1.34 0.99 1.74; N3 1.13 0.54 2.28; H4 1.46 0.46 3.25; Hf(s) 1.61 0.67 0.18; Hf(s) -1.26 -0.27 0.21"}}, "run_times": ["a search for a fragment's poses with the learned potential PET-MAD (84 atoms): 178 s on 16 vCPUs (AMD EPYC).", "a search for a step's saddles with the learned potential PET-MAD (84 atoms): 456 s on 16 vCPUs (Intel Xeon).", "rev-vdW-DF2 search for a saddle and its ends in our DFT code, with the learned potential PET-MAD choosing the steps (84 atoms): 554 s on 16 vCPUs (AMD EPYC).", "rev-vdW-DF2 relaxation of a slab in our DFT code (80 atoms): 41 s on 16 vCPUs (AMD EPYC).", "rev-vdW-DF2 single point on a slab in our DFT code, with a search for lower electronic states, 3 runs (80 to 84 atoms): 50 to 763 s each on 16 vCPUs (AMD EPYC, Intel Xeon).", "r²SCAN+rVV10 single point on a slab in our DFT code, with a search for lower electronic states, 2 runs (80 to 84 atoms): 185 to 262 s each on 16 vCPUs (AMD EPYC).", "optB88-vdW single point on a slab in our DFT code, with a search for lower electronic states, 2 runs (80 to 84 atoms): 68 to 110 s each on 16 vCPUs (AMD EPYC).", "RPBE single point on a slab in our DFT code, with a search for lower electronic states, 2 runs (80 to 84 atoms): 57 to 60 s each on 16 vCPUs (AMD EPYC).", "searches for saddles and their ends with a learned potential, and not DFT (84 atoms): 24 s on one shared H100.", "rev-vdW-DF2 force constants of an adsorbate by finite differences in our DFT code (84 atoms): 578 s on 16 vCPUs (Intel Xeon)."]}